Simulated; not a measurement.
{"formula": "Ba4MgSi2N6", "space_group": "Fddd", "property": "doping limits", "method": {"name": "r²SCAN supercells of the charged native defects, at one k-point, corrected for their size, and set against HSE06's band edges", "program": "VASP 6.6.1, with our DFT code for the band edges and the permittivity, and pydefect 0.10.1 for the correction", "known_error": "Where two crystals' limits differed by 0.75 eV or more, the one with the lower value had reached the higher measured carrier density in 26 of 26 p-type pairs, mostly against three oxides, and 36 of 47 n-type ones, and in wide gaps the limits can be too hopeful by 0.7 eV or more."}, "notes": ["A limit is the Fermi level at which the first of these native defects costs nothing, and says nothing of whether a dopant dissolves or is shallow.", "The remaining notes are on the crystal's structure and ground state.", "The gap in r²SCAN is typically 20 to 30% too narrow, by our tests."], "caution": "Some of these results are doubtful; see the notes after them.", "structure": {"origin_choice": 2, "cell": {"a": 7.89, "b": 11.363, "c": 20.414}, "sites": [["Ba", "16g", 0.125, 0.125, 0.2938], ["Ba", "16g", 0.125, 0.125, 0.4749], ["Mg", "8a", 0.125, 0.125, 0.125], ["Si", "16e", 0.4671, 0.125, 0.125], ["N", "16f", 0.125, 0.5099, 0.125], ["N", "32h", 0.0855, 0.3705, 0.4431]], "relaxed_in": "r²SCAN", "starting_structure": "a calculated one from the Materials Project"}, "values": {"host_band_gap_eV": 2.56, "p_type_limit_above_valence_band_eV": 0.46, "n_type_limit_below_conduction_band_eV": -0.17, "growth_for_these_limits": "the best for each doping"}, "ground_state": {"method": "r²SCAN", "program": "our DFT code", "energy_above_hull_meV_per_atom": 0, "magnetic_order": "none"}, "notes_on_the_results": {"notes": ["The limits are from vacancies of Ba, Mg, Si and N; the vacancy of a whole Si₂N₆ ion; interstitial Ba, Mg, Si and N; the antisites N on Ba, N on Mg, N on Si, Ba on N, Mg on N, Si on N, Si on Mg and Mg on Si. Net charges are in brackets, with any spin. With its electrons paired, each is taken at its usual charges, or, if it has none, at growing charges of both signs, up to one that is too great for it, and beyond 4 only as far as its ions' full charges lead. Unpaired electrons are tried where one of those states has a level for them. A listed state needn't be the defect's stable one anywhere in the gap, and at a high charge may include carriers that the host traps beside it. No molecular ion was calculated as an interstitial. The supercell has 78 atoms, and its images lie 11.4 Å apart. There, at one mean-value k-point, away from Γ, VASP relaxed 175 defect structures with PBEsol, and then, with r²SCAN, each defect's best at each charge that it held. A relaxation stops, often at its first step in the second functional, once it is predicted to gain under 4 meV more in the first or 8 meV in the second, and that gain is counted. One that runs out of steps may have up to 50 meV left. The size correction (after Kumagai and Oba) uses a static permittivity of 19 to 26 by axis.", "Aligned by the mean electrostatic potential, HSE06's valence-band top lies 0.51 eV below r²SCAN's, and its conduction-band bottom 0.16 eV above r²SCAN's, whose gap is 1.89 eV with the supercell's settings. The chemical potentials are bounded by the crystal's competing phases, calculated in our DFT code with r²SCAN at 0 K, and by N₂ at 1000 K and 1 bar, with free energies from CODATA and the NIST-JANAF tables. Any lower form of its own formula is ignored.", "p-type limit: 0.46 eV, counted from the valence-band top into the gap. With the Fermi level there, the Si₂N₆ vacancy (6+) costs nothing. This is in the growth that favours p-type doping most, with chemical potentials, counted from the elements at 0 K, of −0.52 eV for Ba, −0.88 eV for Mg, −2.91 eV for Si and −1.03 eV for N, in equilibrium with N₂ gas at 1000 K and 1 bar, solid BaSiN₂ from the Materials Project and solid BaMg₃SiN₄ (structure by analogy). The limit depends on how stable solid BaMg₃SiN₄ really is, for which only a predicted structure was used.", "In that growth, with the Fermi level at the valence-band top, the formation energies, in the order in which the donors would pin it, are −2.78 eV for the Si₂N₆ vacancy (6+), −0.80 eV for the N vacancy (2+, spin 1/2), −1.16 eV for the N vacancy (3+), −1.90 eV for the Si₂N₆ vacancy (5+, spin 1/2), −1.99 eV for the Si₂N₆ vacancy (7+, spin 1/2), −0.03 eV for Si on Mg (2+), 0.09 eV for interstitial Mg (2+), 0.26 eV for Mg on N (5+), 0.35 eV for Mg on N (4+, spin 1/2), 0.46 eV for interstitial Si (4+), 0.13 eV for the N vacancy (+), 0.72 eV for Ba on N (5+), 0.98 eV for Ba on N (4+, spin 1/2), 0.80 eV for Mg on N (3+), 1.96 eV for Si on N (5+), 1.25 eV for interstitial Si (3+, spin 1/2), 1.08 eV for interstitial Ba (2+), 1.70 eV for Ba on N (3+), 2.39 eV for Si on N (4+, spin 1/2), 1.90 eV for interstitial N (3+), 1.92 eV for interstitial N (2+, spin 1/2), 3.19 eV for Si on N (3+), 2.35 eV for Mg on N (2+, spin 1/2), 3.09 eV for N on Si (2+, spin 1/2), 3.31 eV for Ba on N (2+, spin 1/2), 1.77 eV for interstitial N (+), 4.15 eV for Si on N (2+, spin 1/2), 2.98 eV for N on Si (+), 3.59 eV for N on Mg (+), 4.52 eV for Mg on N (+), 4.54 eV for N on Ba (+), 4.80 eV for Si on N (+) and 5.20 eV for Ba on N (+). Where a defect costs more at a greater charge, by these energies it never takes that charge with the Fermi level in the gap. For a lower form of Si on N (5+) and Si on N (7+) there is only a rough estimate from PBEsol, by which each would pin the Fermi level later. Around the Si₂N₆ vacancy (6+), its 2 nearest Ba (at first 3.06 Å away) move about 0.25 Å outwards, counted from where the ion's middle was.", "n-type limit: −0.17 eV, counted from the conduction-band bottom into the gap, and so inside the band. Only with the Fermi level there would Mg on Si (2−) cost nothing. In a gap this wide, the error in that edge leaves it open whether n-type doping is hindered. This is in the growth that favours n-type doping most, with chemical potentials, counted from the elements at 0 K, of 0.00 eV for Ba, −0.36 eV for Mg, −1.87 eV for Si and −1.81 eV for N, in equilibrium with elemental Ba, solid BaSiN₂ from the Materials Project and solid BaMg₃SiN₄ (structure by analogy).", "In that growth, with the Fermi level at the conduction-band bottom, the formation energies, in the order in which the acceptors would pin it, are 0.34 eV for Mg on Si (2−), 0.38 eV for the Ba vacancy (2−), 1.36 eV for the Mg vacancy (2−), 2.37 eV for interstitial N (3−), 3.37 eV for the Si vacancy (4−), 2.43 eV for interstitial N (2−, spin 1/2), 3.73 eV for the Si vacancy (3−, spin 1/2), 3.84 eV for N on Ba (3−), 6.44 eV for N on Mg (5−), 5.45 eV for N on Mg (4−, spin 1/2), 4.68 eV for N on Mg (3−), 1.71 eV for Mg on Si (−, spin 1/2), 3.67 eV for N on Ba (2−, spin 1/2), 5.61 eV for N on Si (3−), 6.26 eV for Mg on N (3−), 2.10 eV for interstitial N (−), 4.37 eV for N on Mg (2−, spin 1/2), 5.41 eV for N on Si (2−, spin 1/2), 2.73 eV for the Mg vacancy (−, spin 1/2), 5.94 eV for Mg on N (2−, spin 1/2), 3.10 eV for Si on N (−), 4.84 eV for N on Ba (−), 5.00 eV for Mg on N (−), 5.14 eV for N on Mg (−, spin 1), 5.47 eV for N on Si (−) and 6.40 eV for Ba on N (−). Where a defect costs more at a greater charge, by these energies it never takes that charge with the Fermi level in the gap. For N on Ba (5−) there is only a rough estimate from PBEsol, by which it would pin the Fermi level later. Mg on Si (2−) has 4 N at 2.00 to 2.08 Å, where Si had 4 N at 1.74 to 1.81 Å.", "HSE06 often falls short in a gap this wide. DD-RSH-CAM, a hybrid whose exact exchange follows the crystal's screening in r²SCAN, puts the band edges 3.1 eV apart, by our DFT code and without spin–orbit coupling. With its edges in place of HSE06's, the same defects would give an n-type limit of 0.06 eV. In our tests on four oxides and nitrides, published n-type limits lay within about 0.2 eV of DD-RSH-CAM's, and three p-type ones between the two hybrids'.", "The Si₂N₆ vacancy (10+), the Si₂N₆ vacancy (8+), the Si₂N₆ vacancy (9+), N on Ba (3+), N on Ba (2+), N on Mg (3+), N on Mg (2+), N on Si (3+) and the Ba vacancy (−) are left out, since each doesn't hold that charge here, and takes electrons from the valence band or from distant atoms. The N vacancy (3−), the N vacancy (−), the N vacancy (2−), N on Si (5−), N on Si (4−), Ba on N (3−), Ba on N (2−), Si on N (3−) and Si on N (2−) are left out, since each doesn't hold that charge here, and gives electrons to the conduction band or to distant atoms. Whether a defect holds a charge was tested only in PBEsol or r²SCAN, so a state that is left out might be held with the Fermi level between r²SCAN's band edge and HSE06's. Both limits lie beyond r²SCAN's own band edges, so such a state could pin the Fermi level sooner. One of the runs for N on Ba (5−) gave no usable energy, so a cheaper form may have been missed. A hole or an electron in a wide orbital that is made of a band's own states is taken to move with that band's edge from r²SCAN to HSE06. The formation energies above include that change, which is 0.51 eV for the Si₂N₆ vacancy (7+, spin 1/2), 0.51 eV for N on Si (2+, spin 1/2) and 0.32 eV for Ba on N (−)."]}, "run_times": {"this_property": ["Our DFT code, r²SCAN single point (26 atoms, 24 k-points): 19 s on 4 vCPUs (AMD EPYC).", "Our DFT code, HSE06 single point with band energies (26 atoms, 24 k-points, bands at 3 k-points): 3.1 min on 16 vCPUs (AMD EPYC).", "Our DFT code, r²SCAN single point with band energies (26 atoms, 63 k-points, bands at 4 k-points): 8 s on 16 vCPUs (AMD EPYC).", "Our DFT code, r²SCAN DFPT Γ-point phonons, permittivity and Born charges with their ground state (26 atoms, 45 k-points, further k-points of its own for the field's response): 74 s on 16 vCPUs (AMD EPYC).", "pydefect, finite-size charge corrections, 235 runs: 2 to 3 s each on 4 vCPUs, summing to 8.9 min.", "Our DFT code, r²SCAN DFPT permittivity and Born charges with their ground state (26 atoms, 45 k-points, further k-points of its own for the field's response): 27 s on 16 vCPUs (AMD EPYC).", "Our DFT code, RPA@r²SCAN dielectric matrix at one q-point with its ground state (26 atoms, 2 k-points, 1,909 empty bands, 150 eV screening cutoff): 80 s on 16 vCPUs (AMD EPYC).", "Our DFT code, DD-RSH-CAM single point (26 atoms, 24 k-points): 2.5 min on 16 vCPUs (AMD EPYC).", "Our DFT code, DD-RSH-CAM's screened stand-in single point with band energies (26 atoms, 24 k-points, bands at 3 k-points): 3.7 min on 16 vCPUs (AMD EPYC).", "Its runs, timed or not, include those on the perfect crystal, and any on an element, but not those behind its hull of competing phases."]}}